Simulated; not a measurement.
{"material": "amorphous Zr₅₀Bi₂₈Ti₂₂ oxide", "nominal_atomic_percent": {"Bi": 9.79, "O": 65.03, "Ti": 7.69, "Zr": 17.48}, "how_its_cells_were_made": "The learned potential PET-MAD-S 1.6 cooled 6 melts of about 102 atoms (starting temperature 3700 to 4300 K) at 82 to 95 K/ps, with its pressure corrected to DFT's, to 45% of their starting temperature, and then to 300 K in a few ps. VASP, in r²SCAN+rVV10 without spin, then relaxed each glass's atoms and volume at 0 K. Springs kept the hot anions from pairing. So fast a quench leaves more disorder than a real glass has, and the composition may really crystallise or unmix.", "cell": "Number 2 of 6. One cell's values scatter about the glass's.", "atoms_in_the_cell": {"Bi": 10, "O": 67, "Ti": 8, "Zr": 18}, "structure": {"method": "A learned potential's quench, last relaxed in r²SCAN+rVV10 by our DFT code.", "cubic_cell_side_angstrom": 11.05, "positions_angstrom": {"Bi": [[3.61, 2.86, 6.98], [1.39, 9.97, 4.82], [8.58, 7.69, 3.13], [2.13, 8.75, 9.35], [7.55, 8.63, 9.2], [6.16, 6.24, 6.3], [1.56, 7.13, 2.06], [6.49, 4.52, 3.01], [5.34, 8.02, 0.58], [1.77, 6.29, 6.33]], "O": [[6.82, 8.28, 7.13], [7.33, 10.81, 8.79], [8.29, 6.23, 5.9], [8.48, 1.96, 9.2], [0.99, 0.38, 0.66], [2.94, 4.95, 9.06], [8.9, 6.17, 0.35], [8.95, 6.88, 8.37], [8.32, 10.93, 4.19], [10.99, 1.84, 9.01], [5.9, 1.77, 7.65], [7.78, 4.11, 1.43], [3.83, 1.87, 9.53], [1.99, 1.71, 7.69], [8.29, 2.68, 4.69], [6.2, 6.16, 1.53], [3.15, 10.87, 3.51], [3.24, 4.6, 0.7], [6.58, 8.89, 2.9], [0.14, 4.6, 9.43], [2.16, 5.33, 4.27], [4.32, 7.05, 7.72], [10.57, 6.82, 2.49], [5.63, 0.24, 3.21], [0.28, 3.99, 2.74], [6.16, 1.79, 10.38], [10.76, 0.88, 6.49], [1.82, 2.75, 10.89], [7.45, 3.72, 6.81], [2.87, 2.31, 5.01], [3.77, 1.1, 1.32], [10.8, 1.1, 3.05], [5.81, 10.27, 5.68], [1.13, 9.34, 2.71], [5.43, 4.7, 8.03], [8.25, 0.8, 6.54], [0.54, 7.26, 8.25], [0.64, 8.12, 5.62], [10.2, 3.24, 0.46], [3.27, 10.5, 10.4], [1.53, 8.79, 0.4], [1.7, 3.97, 6.52], [2.3, 2.66, 2.74], [5.33, 9.18, 9.1], [3.91, 8.79, 2.07], [5.49, 2.48, 4.93], [10.76, 5.75, 6.01], [3.23, 9.09, 5.44], [6.71, 10.42, 0.34], [9.47, 10.89, 10.37], [10.22, 8.33, 10.51], [3.95, 10.77, 7.67], [6.36, 6.63, 9.9], [9.94, 3.51, 7.47], [8.26, 4.4, 9.66], [10.92, 3.05, 5.13], [8.86, 5.0, 3.62], [5.29, 7.75, 5.05], [9.26, 9.5, 7.46], [3.76, 7.08, 10.55], [9.12, 9.44, 1.97], [8.23, 1.22, 1.34], [5.18, 3.07, 2.19], [0.8, 10.41, 9.03], [9.01, 8.58, 5.02], [5.65, 4.26, 10.49], [0.82, 5.99, 0.31]], "Ti": [[7.77, 0.77, 10.73], [0.41, 2.6, 7.02], [6.89, 2.16, 6.03], [1.58, 3.65, 4.27], [4.55, 5.94, 9.21], [1.91, 4.67, 10.54], [9.88, 3.31, 9.62], [7.22, 5.37, 0.03]], "Zr": [[1.89, 1.02, 9.63], [6.68, 3.28, 8.89], [9.78, 4.92, 1.85], [7.77, 9.94, 5.96], [10.34, 6.52, 9.74], [9.73, 1.28, 4.71], [10.6, 9.8, 0.64], [9.58, 0.32, 8.31], [4.7, 9.03, 7.0], [2.7, 10.38, 1.46], [4.13, 1.7, 3.42], [9.88, 7.53, 6.64], [9.19, 4.42, 5.67], [4.25, 2.86, 0.31], [7.36, 10.75, 2.35], [4.82, 9.42, 3.91], [5.17, 0.2, 9.21], [0.62, 2.26, 1.63]]}}, "density": {"method": "The volume that VASP's r²SCAN+rVV10 gave after the learned potential's quench.", "known_error": "It was 4% from the measured density (root mean square) in 45 oxide glasses and dense films.", "g_per_cm3": 6.38}, "thermal_conductivity": {"method": "Calculated by the harmonic theory of Allen and Feldman, in r²SCAN+rVV10 without spin, by our plane-wave PAW DFT code. That relaxed the cell's atoms again at its volume, to 0.003 eV/Å, and found its force constants by perturbation theory, at 500 eV and Γ. They were interpolated to 4×4×4 wavevectors, with the long-ranged forces of the Born charges. A mode's diffusivity sums its couplings to the others by the heat flux, and we gave that sum's delta function a Gaussian's standard deviation of 1.1 meV, which is four spacings of the lower half of the modes. The modes have Bose–Einstein statistics, and the structure is frozen at every temperature. Anharmonicity, the long free paths of sound waves, any electrons' heat and a film's interfaces are left out.", "known_error": "It usually reads low, and it failed its check on films. For about 55 bulk oxide glasses at room temperature, it gave a median 0.8 of the measured value, and 0.65 to 1.1 for eight in ten. About a quarter of those were measured as diffusivities, which we multiplied by our own heat capacities. For 19 oxide and nitride films the median was 0.8 too, but that range was 0.5 to 1.6, and it predicted the changes between one laboratory's films no better than assuming none. In–Zn and In–Ga–Zn oxides read 0.45 to 0.75, and no oxide of Hf or Zr could be checked. Other temperatures are nearly unchecked, and the cold values can be much lower still, as Si₃N₄'s was at 100 K.", "at_300_k_w_per_m_k": 0.812, "along_x_y_and_z_at_300_k_w_per_m_k": [0.818, 0.793, 0.827], "by_temperature_w_per_m_k": {"100 K": 0.365, "150 K": 0.533, "200 K": 0.659, "250 K": 0.749, "300 K": 0.812, "400 K": 0.89, "500 K": 0.933, "600 K": 0.958}}, "dielectric_response": {"method": "Perturbation theory in r²SCAN+rVV10 by our DFT code, on a shifted 2×2×2 mesh, with the ions' part from the harmonic modes at Γ. One soft mode can dominate that part in a cell.", "known_error": "These weren't themselves checked against measurements. In 356 oxide cells both constants were a median 2% above those of a method in VASP, whose static constant erred by about 25% against measured oxides. That one was 1.6 to 1.8 times too high for five of nine films with much La or Zr, and only 0.4 to 0.6 of the four highest measured constants, those of Nb₂O₅, SrTa₂O₆, LaLuO₃ and a bismuth borate.", "electronic_dielectric_constant": 5.23, "static_dielectric_constant": 27.0, "mean_born_charges_e": {"Bi": 4.28, "O": -2.65, "Ti": 4.89, "Zr": 5.3}}, "run_times": ["r²SCAN+rVV10 relaxation, perturbation theory with a field and Allen–Feldman sums in our DFT code (103 atoms): 751 s on 16 vCPUs (AMD EPYC)."]}